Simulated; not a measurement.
{"material": "amorphous SiO₂/largely crystalline HfO₂ with an oxide layer of 75% W and 25% Lu", "family": "dipole layers between amorphous silica and largely crystalline hafnia", "design": {"dopant": "Lu", "codopant": "W", "share": 75}, "added_cations_1e14_per_cm2": {"Lu": 1.81, "W": 5.44}, "method": "Learned potentials made this structure. NEP89 quenched the two films, and PET-MAD relaxed them, and then, with every mass set to 25 u, melted the middle of the stack at 5000 K, held it at 3200 K for 4.5 ps, cooled it to 1400 K in 9 ps and then to 100 K, and relaxed it. r²SCAN at 500 eV (PAW, Γ point, dipole correction) then relaxed it for up to 12 steps, towards 0.12 eV/Å. Atoms tagged 0 stayed where the potentials put them, and those tagged 2 moved as one body. The undoped stacks' and crystalline oxides' values were calculated beforehand in the DFT code, with the same PAW files. A threshold shift is the vacuum step of a blank, which is the same stack with a layer of HfO₂, less this stack's.", "check_against_measurements": "This method missed its check: for six elements, differences between mean shifts were 0.32 V off, where 0.25 was allowed and predicting no change gives 0.44. That supports a large change's direction, and not its size. The other quantities are unchecked. No measured shift was compared for Lu. No measured shift was compared for W.", "limits": "There is no silicon channel, gate metal or fixed charge, and the layer was put at the interface by hand. The potentials have no explicit long-range electrostatics. PET-MAD's energies favour large dipoles more than r²SCAN's do, so it probably exaggerates differences between layers. The slab's free faces can set its gap. The melt's height is fixed by an assumed volume for each oxide, which the added thickness mostly repeats.", "note": "This is one small glass. Its step scatters from glass to glass by 0.6 to 1.2 V, depending on the layer, so only the mean of many is a prediction. A state's shares are as the DFT code divides it among the atoms, and another division would give other shares.", "zero_of_the_shifts": "The blank only adds HfO₂ to HfO₂, which should shift nothing, yet its vacuum step lies 0.26 ± 0.05 V from that of the stack with no layer, for an unknown cause. So the zero of these shifts is unsure by about that much, and those from the blank were mostly more negative than the measured ones. This layer's mean shift is negative from the blank and positive from the stack with no layer, so the calculation doesn't show which way it moves a threshold.", "threshold_shift_of_all_cells_V": {"mean": -0.038, "standard_error": 0.074, "cells": 126, "mean_from_the_stack_with_no_layer": 0.243}, "r2SCAN": {"vacuum_step_hafnia_less_silica_eV": -0.494, "slab_gap_eV": 2.269, "highest_filled_state_shares": {"O": 0.96, "Si": 0.0, "Hf": 0.04, "W": 0.0, "Lu": 0.0}, "lowest_empty_state_shares": {"O": 0.38, "Si": 0.02, "Hf": 0.01, "W": 0.59, "Lu": 0.0}, "threshold_shift_V": -0.928, "largest_force_left_eV_per_angstrom": 0.088, "dopants": {"Lu": {"effective_coordination_number": 6.03, "oxygen_bond_angstrom": 2.204, "share_of_its_oxygens_on_Si": 0.25, "share_of_its_oxygens_on_Hf": 0.42}, "W": {"effective_coordination_number": 4.51, "oxygen_bond_angstrom": 1.838, "share_of_its_oxygens_on_Si": 0.19, "share_of_its_oxygens_on_Hf": 0.56}}, "Si_O_Si_bridges": 44, "oxygens_on_one_Si": 8, "O_O_bonds": 0}, "structure_from_the_learned_potentials": {"cell_angstrom": [10.5, 10.5, 30.0], "elements": "O O Si O O O O O O Si Si O Si Si Si O O O Si O O O Si O O O Si Si O O Si O O O Si O Si O O Si O O O O O Si O Si O Si Si O O Si Si Si O O O O O Si O O O O Si Si O O O O Hf Hf O Hf O O Hf O Hf O O Hf Hf O Hf O Hf O O O O O O Hf O O O O O Hf O Hf O O Hf Hf O O Hf O O O O O O O O O Hf O O O O Hf O O Hf Hf Hf O O Hf O Hf Hf O O O O O Hf O O W O O Lu W O W W O O O O O O W O O O O Lu O W O O O O O O", "tags": "10000100011111010100010000011110100100011101110110011100100100010010101011121212111122212122221111112211112121212221212212112212111122222222112211111111111111111111111111111", "positions_angstrom": [[5.333, 4.319, 10.021], [2.27, 1.735, 8.258], [4.449, 5.534, 6.061], [8.019, 7.15, 5.068], [8.524, 3.012, 6.293], [0.445, 4.074, 10.3], [5.318, 6.712, 5.32], [0.569, 9.319, 8.508], [6.514, 10.289, 7.558], [2.032, 0.681, 9.469], [0.654, 6.481, 12.467], [5.925, 8.859, 9.718], [2.138, 2.033, 13.748], [3.338, 10.184, 12.18], [6.81, 8.898, 8.376], [8.568, 1.769, 15.755], [5.598, 1.404, 5.695], [8.352, 9.007, 8.982], [6.651, 0.181, 5.96], [6.735, 7.722, 7.266], [9.37, 0.597, 7.712], [8.439, 1.324, 13.104], [8.494, 4.187, 7.405], [1.124, 5.967, 8.184], [9.398, 8.479, 6.759], [2.342, 7.92, 7.037], [1.857, 1.486, 6.67], [10.119, 2.78, 9.775], [4.903, 10.224, 11.78], [10.11, 5.337, 13.064], [7.732, 1.735, 11.65], [7.057, 4.287, 8.106], [4.381, 4.315, 12.376], [2.818, 5.676, 5.967], [5.484, 4.293, 8.45], [2.105, 3.214, 12.618], [4.62, 2.615, 6.193], [8.17, 0.663, 5.524], [8.886, 5.684, 6.989], [6.415, 6.924, 12.888], [0.453, 7.78, 13.38], [6.587, 5.615, 11.906], [1.88, 10.378, 6.439], [1.758, 8.678, 15.407], [0.515, 1.402, 9.831], [1.192, 5.432, 9.787], [4.791, 5.529, 7.656], [2.837, 4.53, 11.989], [6.757, 8.318, 12.122], [1.972, 9.331, 7.672], [1.638, 6.504, 6.717], [8.843, 2.438, 10.719], [3.055, 0.793, 13.339], [5.784, 4.249, 11.558], [9.27, 1.555, 6.389], [6.573, 7.714, 5.646], [0.582, 6.576, 10.833], [0.367, 1.914, 6.112], [4.869, 4.063, 5.461], [7.259, 0.296, 11.074], [4.868, 2.918, 7.795], [9.285, 6.987, 6.107], [3.149, 9.836, 8.664], [6.531, 2.823, 11.811], [9.59, 3.572, 8.433], [6.321, 9.27, 5.174], [6.217, 9.534, 11.181], [9.541, 9.507, 8.015], [2.519, 0.389, 10.945], [3.066, 2.214, 5.873], [2.669, 4.998, 10.415], [0.346, 6.641, 5.715], [4.812, 10.462, 20.807], [8.504, 0.766, 20.256], [0.766, 7.374, 20.395], [3.111, 0.815, 23.395], [5.639, 7.179, 18.956], [8.361, 9.906, 22.916], [9.374, 6.213, 17.531], [6.61, 7.501, 24.929], [7.292, 8.236, 18.425], [8.711, 9.619, 19.115], [8.914, 4.671, 16.126], [0.238, 10.018, 18.254], [10.111, 6.062, 23.406], [3.107, 4.688, 24.88], [8.364, 3.398, 24.502], [1.644, 3.518, 19.685], [4.862, 8.649, 24.5], [5.697, 9.665, 19.107], [1.362, 7.178, 23.114], [4.86, 1.933, 23.109], [4.861, 7.18, 23.111], [3.109, 9.939, 24.863], [1.894, 8.999, 18.735], [8.357, 5.122, 20.589], [2.931, 0.743, 21.188], [1.798, 1.044, 18.413], [9.867, 1.526, 18.793], [10.148, 5.383, 21.278], [10.109, 7.5, 24.929], [3.111, 6.062, 23.406], [3.018, 5.958, 21.346], [1.748, 8.886, 20.879], [7.298, 3.285, 20.337], [0.375, 10.215, 20.32], [6.61, 6.065, 23.403], [2.104, 2.541, 17.148], [10.115, 2.248, 24.922], [10.19, 8.294, 17.178], [8.361, 8.652, 24.501], [3.333, 4.154, 17.314], [8.366, 4.657, 22.923], [1.365, 1.932, 23.104], [1.356, 9.904, 22.916], [6.684, 0.593, 21.239], [6.613, 9.944, 24.872], [3.806, 8.66, 20.611], [4.866, 9.905, 22.917], [10.116, 4.69, 24.88], [1.411, 5.494, 20.232], [3.111, 2.245, 24.929], [4.127, 10.195, 17.01], [1.996, 5.704, 15.426], [4.857, 4.654, 22.923], [4.86, 3.398, 24.504], [7.929, 3.926, 13.825], [6.612, 4.691, 24.874], [1.215, 1.725, 20.348], [4.798, 6.122, 20.413], [8.952, 2.899, 17.562], [3.157, 6.336, 18.938], [8.36, 7.181, 23.112], [10.113, 0.813, 23.396], [6.611, 2.251, 24.925], [1.361, 8.648, 24.5], [6.611, 0.815, 23.397], [3.114, 7.498, 24.932], [10.11, 9.942, 24.871], [8.362, 1.932, 23.109], [7.754, 7.173, 16.897], [0.948, 5.836, 17.967], [1.364, 3.397, 24.502], [1.361, 4.653, 22.921], [6.881, 9.875, 16.864], [2.605, 5.776, 17.089], [4.898, 1.504, 19.309], [5.469, 2.137, 17.011], [3.139, 7.351, 14.218], [9.489, 0.85, 14.564], [5.083, 6.94, 13.72], [6.08, 3.06, 18.98], [0.03, 8.492, 15.283], [0.321, 3.042, 16.826], [0.513, 1.566, 13.862], [7.396, 1.507, 18.576], [2.181, 5.854, 12.765], [9.274, 4.472, 18.789], [2.552, 2.376, 15.245], [5.632, 0.44, 17.581], [9.242, 9.528, 14.237], [7.69, 6.68, 13.956], [4.913, 4.28, 19.633], [3.721, 7.146, 16.534], [3.858, 8.398, 18.309], [6.971, 3.968, 17.748], [8.781, 5.287, 14.369], [8.477, 6.803, 19.338], [9.961, 1.715, 21.336], [6.628, 5.998, 21.256], [2.929, 8.746, 12.669], [9.997, 6.726, 15.439], [10.476, 10.479, 16.065]]}, "structure_after_r2SCAN": {"cell_angstrom": [10.5, 10.5, 30.0], "elements": "O O Si O O O O O O Si Si O Si Si Si O O O Si O O O Si O O O Si Si O O Si O O O Si O Si O O Si O O O O O Si O Si O Si Si O O Si Si Si O O O O O Si O O O O Si Si O O O O Hf Hf O Hf O O Hf O Hf O O Hf Hf O Hf O Hf O O O O O O Hf O O O O O Hf O Hf O O Hf Hf O O Hf O O O O O O O O O Hf O O O O Hf O O Hf Hf Hf O O Hf O Hf Hf O O O O O Hf O O W O O Lu W O W W O O O O O O W O O O O Lu O W O O O O O O", "tags": "10000100011111010100010000011110100100011101110110011100100100010010101011121212111122212122221111112211112121212221212212112212111122222222112211111111111111111111111111111", "positions_angstrom": [[5.363, 4.362, 10.016], [2.27, 1.735, 8.258], [4.449, 5.534, 6.061], [8.019, 7.15, 5.068], [8.524, 3.012, 6.293], [0.616, 4.082, 10.206], [5.318, 6.712, 5.32], [0.569, 9.319, 8.508], [6.514, 10.289, 7.558], [2.116, 0.725, 9.481], [0.842, 6.714, 12.386], [5.925, 8.992, 9.72], [2.281, 2.355, 13.702], [3.55, 10.522, 12.145], [6.81, 8.898, 8.376], [8.813, 2.266, 15.652], [5.598, 1.404, 5.695], [8.352, 8.994, 8.975], [6.651, 0.181, 5.96], [6.735, 7.722, 7.266], [9.37, 0.597, 7.712], [8.495, 1.512, 13.087], [8.494, 4.187, 7.405], [1.124, 5.967, 8.184], [9.398, 8.479, 6.759], [2.342, 7.92, 7.037], [1.857, 1.486, 6.67], [10.219, 2.813, 9.759], [5.146, 10.459, 11.875], [10.385, 5.543, 13.043], [7.833, 1.886, 11.628], [7.057, 4.287, 8.106], [4.546, 4.559, 12.379], [2.818, 5.676, 5.967], [5.484, 4.293, 8.45], [2.244, 3.519, 12.568], [4.62, 2.615, 6.193], [8.17, 0.663, 5.524], [8.886, 5.684, 6.989], [6.602, 7.116, 12.728], [0.604, 8.067, 13.196], [6.748, 5.783, 11.763], [1.88, 10.378, 6.439], [1.929, 9.162, 15.119], [0.57, 1.388, 9.863], [1.287, 5.487, 9.766], [4.791, 5.529, 7.656], [3.02, 4.795, 11.946], [6.999, 8.501, 11.985], [1.972, 9.331, 7.672], [1.638, 6.504, 6.717], [8.974, 2.589, 10.752], [3.212, 1.114, 13.305], [5.915, 4.407, 11.524], [9.27, 1.555, 6.389], [6.573, 7.714, 5.646], [0.668, 6.655, 10.761], [0.367, 1.914, 6.112], [4.869, 4.063, 5.461], [7.403, 0.477, 10.946], [4.868, 2.918, 7.795], [9.285, 6.987, 6.107], [3.149, 9.836, 8.664], [6.643, 2.983, 11.801], [9.59, 3.572, 8.433], [6.321, 9.27, 5.174], [6.365, 9.726, 11.128], [9.541, 9.507, 8.015], [2.871, 0.763, 10.856], [3.066, 2.214, 5.873], [2.795, 5.161, 10.36], [0.346, 6.641, 5.715], [5.067, 11.038, 20.563], [8.766, 1.221, 20.08], [1.008, 7.937, 20.093], [3.354, 1.461, 23.151], [5.872, 7.777, 18.658], [8.604, 10.552, 22.672], [9.598, 6.676, 17.367], [6.852, 8.147, 24.686], [7.555, 8.781, 18.173], [8.98, 10.11, 18.903], [9.028, 5.087, 16.039], [0.486, 10.498, 18.068], [10.353, 6.708, 23.162], [3.35, 5.334, 24.636], [8.607, 4.044, 24.259], [1.896, 4.044, 19.418], [5.105, 9.295, 24.256], [5.986, 10.272, 18.859], [1.605, 7.824, 22.87], [5.102, 2.579, 22.866], [5.104, 7.826, 22.868], [3.351, 10.585, 24.619], [2.203, 9.576, 18.533], [8.562, 5.706, 20.417], [3.189, 1.302, 20.95], [2.026, 1.57, 18.228], [10.111, 1.98, 18.608], [10.375, 6.008, 21.063], [10.352, 8.146, 24.685], [3.354, 6.708, 23.162], [3.226, 6.609, 21.109], [2.028, 9.396, 20.656], [7.416, 3.928, 20.28], [0.64, 10.724, 20.128], [6.853, 6.711, 23.16], [2.28, 3.127, 17.064], [10.357, 2.894, 24.679], [10.498, 8.701, 17.003], [8.604, 9.298, 24.257], [3.606, 4.71, 17.122], [8.609, 5.303, 22.68], [1.608, 2.578, 22.86], [1.599, 10.55, 22.672], [6.917, 1.168, 21.017], [6.856, 10.59, 24.628], [4.128, 9.177, 20.366], [5.109, 10.551, 22.673], [10.358, 5.336, 24.637], [1.622, 6.037, 20.042], [3.354, 2.891, 24.686], [4.466, 10.823, 16.753], [2.192, 6.196, 15.285], [5.099, 5.3, 22.68], [5.103, 4.044, 24.261], [8.18, 4.186, 13.696], [6.854, 5.337, 24.63], [1.463, 2.248, 20.133], [5.019, 6.869, 20.212], [9.155, 3.394, 17.464], [3.396, 6.955, 18.706], [8.602, 7.827, 22.868], [10.356, 1.459, 23.153], [6.854, 2.897, 24.682], [1.604, 9.294, 24.257], [6.854, 1.461, 23.154], [3.356, 8.144, 24.688], [10.353, 10.588, 24.628], [8.605, 2.578, 22.866], [8.05, 7.744, 16.655], [1.181, 6.31, 17.802], [1.606, 4.043, 24.258], [1.604, 5.299, 22.677], [7.229, 10.55, 16.634], [2.851, 6.317, 16.936], [5.118, 2.11, 19.108], [5.814, 2.776, 16.841], [3.338, 7.72, 14.058], [9.655, 1.221, 14.515], [5.246, 7.188, 13.51], [6.254, 3.71, 18.892], [0.217, 8.821, 15.1], [0.503, 3.593, 16.71], [0.644, 1.922, 13.738], [7.643, 2.12, 18.499], [2.4, 6.167, 12.652], [9.518, 4.969, 18.684], [2.691, 2.768, 15.177], [5.96, 1.076, 17.367], [9.421, 9.851, 14.177], [7.866, 6.91, 13.806], [5.093, 4.948, 19.489], [3.939, 7.7, 16.294], [4.138, 9.021, 17.995], [7.197, 4.627, 17.72], [8.985, 5.564, 14.261], [8.689, 7.34, 19.109], [10.203, 2.243, 21.107], [6.853, 6.671, 21.023], [3.047, 9.078, 12.499], [10.206, 7.056, 15.284], [10.667, 10.92, 15.94]]}, "run_times": ["melt and quench of 2 cells with the learned potential PET-MAD, 64 runs (173 atoms): 2,756 to 6,761 s each on 4 vCPUs (AMD EPYC, Intel Xeon).", "r²SCAN relaxation, 127 runs (173 atoms): 136 to 1,190 s each on 16 vCPUs (AMD EPYC, Intel Xeon).", "HSE06 single point, 4 runs (173 atoms): 491 to 932 s each on 16 vCPUs (AMD EPYC, Intel Xeon)."]}